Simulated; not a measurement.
{"formula": "Ca6N3HBr2", "space_group": "P-3m1", "property": "relaxed structure and formation energy", "method": {"name": "r²SCAN", "program": "dft", "known_error": "On compounds other than oxides and halides in our tests, it missed measured formation enthalpies by 0.06 eV per atom and volumes by 1.6% on average. Its competing phases and elements may have used any of our builds. Put on one zero, their energies agreed within 0.13 meV per atom in nine of ten, but about one magnetic run in fifty ended in another state."}, "notes": ["A learned potential took the relaxation's first steps, and DFT finished it. No distortion of lower symmetry was looked for, except any that an order of spins or orbitals brings, so the crystal may be unstable against one.", "The hull is built from a list of measured and predicted phases of these elements, in the same method. Most of those were relaxed by a learned potential and then loosely by DFT, which in a few left the potential's cell as it was.", "A label such as Ca1 counts that element's sites, in the structure's order.", "The formation energy is relative to fcc Ca, N₂ molecules, H₂ molecules and solid Br₂.", "Our list of phases has no other structure of this formula, so none was compared.", "The gap in r²SCAN is typically 20 to 30% too narrow, by our tests."], "structure": {"cell": {"a": 3.659, "c": 19.532}, "sites": [["Ca", "2c", 0, 0, 0.2908], ["Ca", "2d", "1/3", "2/3", 0.0625], ["Ca", "2d", "1/3", "2/3", 0.5843], ["N", "1a", 0, 0, 0], ["N", "2d", "1/3", "2/3", 0.3531], ["H", "1b", 0, 0, 0.5], ["Br", "2d", "1/3", "2/3", 0.8234]], "relaxed_in": "r²SCAN", "before_relaxation": {"source": "a calculated one, made by putting other elements into a structure from the Materials Project or the Crystallography Open Database and relaxing it with the learned potential PET-OMat", "space_group": "P-3m1", "cell": {"a": 3.68, "c": 19.704}, "sites": [["Ca", "2c", 0, 0, 0.2914], ["Ca", "2d", "1/3", "2/3", 0.0625], ["Ca", "2d", "1/3", "2/3", 0.5841], ["N", "1a", 0, 0, 0], ["N", "2d", "1/3", "2/3", 0.3534], ["H", "1b", 0, 0, 0.5], ["Br", "2d", "1/3", "2/3", 0.8232]]}}, "values": {"formation_energy_eV_per_atom": -1.405, "energy_above_hull_meV_per_atom": 6, "cohesive_energy_eV_per_atom": 4.06, "band_gap_eV": 2.67, "gap_is_direct": true, "least_direct_gap_eV": 2.67, "density_g_per_cm3": 3.25, "volume_Å3_per_atom": 18.87, "magnetic_order": "none", "dimensions_of_bonding": 3, "is_polar": false, "nearest_neighbours_Å": {"Ca–N": 2.44, "Ca–H": 2.68, "Ca–Br": 3.07}, "neighbours": {"Ca1 and Ca2": "3 N at 2.44 Å and 3 Br at 3.07 Å [CaN₃Br₃ octahedron, angles 73 to 97°]", "Ca3": "3 N at 2.44 Å and 3 H at 2.68 Å [CaN₃H₃ octahedron, uneven bonds, angles 86 to 97°]", "N1 and N2": "6 Ca at 2.44 Å", "H": "6 Ca at 2.68 Å", "Br": "6 Ca at 3.07 Å"}, "shortest_distances_of_other_pairs_Å": {"Ca–Ca": 3.23}, "lowest_mixture_of_other_formulas": [{"formula": "Ca2NBr", "space_group": "R-3m", "share_of_atoms": 0.667, "formation_energy_eV_per_atom": -1.641, "structure_is_from": "the Materials Project"}, {"formula": "Ca2NH", "space_group": "R-3m", "share_of_atoms": 0.333, "formation_energy_eV_per_atom": -0.949, "structure_is_by_analogy": true}], "energy_above_that_mixture_meV_per_atom": 6}, "notes_on_the_results": {"notes": ["Through their 3 N and 3 Br, Ca1 and Ca2 each share edges with 12 Ca, and corners with 6 Ca (Ca–N/Br–Ca 180°). Through its 3 N and 3 H, Ca3 shares edges with 12 Ca, and corners with 6 Ca (Ca–N/H–Ca 180°).", "The Ca₂NH in the mixture lies 4 meV per atom below a measured form, which is in space group Fd-3m (COD 4030718).", "No moments survive from a start with parallel spins.", "The band gap is direct, at L."]}, "run_times": {"relaxation_and_ground_state": ["The learned potential PET-MAD, first guess at the structure, which DFT may not use (12 atoms): 14 s on 4 vCPUs (AMD EPYC).", "r²SCAN single point (12 atoms, 36 k-points, spin-polarised): 11 s on 4 vCPUs (Intel Xeon Platinum 8259CL).", "r²SCAN relaxation, 2 runs (12 atoms): 10 s (36 k-points, 6 steps) and 16 s (200 k-points, 2 steps) on 4 vCPUs (Intel Xeon).", "r²SCAN single point with band energies, 2 runs (12 atoms, 98 k-points): 4 s (bands at 5 k-points) and 16 s (bands at 38 k-points) on 4 vCPUs.", "Together these used 4.7 vCPU-minutes."]}}